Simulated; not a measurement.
{"formula": "Sr4GeTeBr2", "space_group": "P2/m", "property": "effective masses", "method": {"name": "r²SCAN+rVV10 without spin–orbit coupling or phonons, as the bare bands' conductivity masses, averaged over each edge's carriers at 300 K", "program": "The DFT code and BoltzTraP2 26.3.1"}, "notes": ["A carrier's mass is the harmonic mean over directions.", "The distance to the next band is the least at one k-point, among the states within 0.1 eV of the edge."], "caution": "Some of these results are doubtful; see the notes after them.", "structure": {"cell": {"a": 7.811, "b": 4.662, "c": 8.161, "beta": 110.23}, "sites": [["Sr", "2m", 0.2263, 0, 0.7666], ["Sr", "2n", 0.2211, 0.5, 0.2223], ["Ge", "1a", 0, 0, 0], ["Te", "1f", 0, 0.5, 0.5], ["Br", "1e", 0.5, 0.5, 0], ["Br", "1g", 0.5, 0, 0.5]], "relaxed_in": "r²SCAN+rVV10", "starting_structure": "a calculated one from the Alexandria database"}, "values": {"electron_mass_mₑ": 0.4, "electron_masses_by_direction_mₑ": {"along b": 0.26, "at 4° from [101]": 0.35, "along [10−1]": 1.4}, "electron_density_of_states_mass_mₑ": 0.5, "effective_density_of_conduction_states_at_300_K_per_cm3": 8.8e+18, "conduction_bottom_at": "Γ", "distance_to_the_next_conduction_band_eV": 0.03, "hole_mass_mₑ": 0.74, "hole_masses_by_direction_mₑ": {"along b": 0.26, "at 2° from [101]": 6.0, "along [10−1]": 30}, "hole_density_of_states_mass_mₑ": 1.9, "effective_density_of_valence_states_at_300_K_per_cm3": 6.8e+19, "valence_top_at": "Γ", "distance_to_the_next_valence_band_eV": 0.46}, "ground_state": {"method": "r²SCAN+rVV10", "program": "dft", "energy_above_hull_meV_per_atom": 36, "magnetic_order": "none"}, "notes_on_the_results": {"notes": ["The gap of these bands, 0.22 eV, is well under HSE06's with spin–orbit coupling, 0.53, so a light band's mass is probably too light.", "The remaining notes are on the crystal's structure and ground state.", "In r²SCAN+rVV10, a gap as narrow as this crystal's is often half the real one, or less."], "on_the_method": {"known_error": "These bands' gap is far from HSE06's, which our tests don't cover, and a light band's mass can then be off by a factor of two or more."}}, "run_times": {"this_property": ["r²SCAN+rVV10 single point with band energies, 6 runs (8 atoms, 96 k-points): from 9 s (bands at 99 k-points) to 26 s (bands at 320 k-points) on 16 vCPUs (Intel Xeon), summing to 95 s.", "BoltzTraP2, band interpolation and Boltzmann transport (8 atoms, 3 bands, 645 irreducible k-points): 29 s on 4 vCPUs (AMD EPYC).", "Together these used 27 vCPU-minutes."]}}